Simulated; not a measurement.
{"title": "Selective deposition: binding and first reactions of LaCp₃ [tris(cyclopentadienyl)lanthanum] on amorphous Si₃N₄ with 4.3 NH₂ and 4.3 NH per nm²", "notation": "A star marks what is bound to the surface. Cp is cyclopentadienyl.", "series": [{"series": "Selective deposition: LaCp₃ [tris(cyclopentadienyl)lanthanum] on each surface", "what_changes": "the surface"}, {"series": "Selective deposition: each precursor on amorphous Si₃N₄ with 4.3 NH₂ and 4.3 NH per nm²", "what_changes": "the precursor"}], "method": {"slab": "The slab was cut from a glass that learned NEP potentials quenched from the melt, and that r²SCAN+rVV10 relaxed to zero stress. Its lower part is held, and the cut bonds there are capped with H. The learned PET-MAD-S 1.6 annealed both the glass and the slab's top, and r²SCAN+rVV10 then chose among several forms. For this record DFT relaxed all but the 39 held atoms of the slab's 105 (Si₃₁N₄₆H₂₈), in a periodic cell of 10.73 by 10.87 Å at 87° (1.16 nm²) that is 30 Å high.", "dft": "Plane-wave PAW DFT, with a cutoff of 510 eV (around which the plane waves fade out), the Γ point alone, Gaussian smearing of 0.01 eV and a dipole correction. Each gas is one molecule in a box, at the same cutoff. Structures were converged on r²SCAN+rVV10's own forces, to 0.03 eV/Å unless a doubt says otherwise, by our optimiser, in which a learned potential only chooses the next point. Each energy is then a single point with a search for lower electronic states, magnetic ones included. The values in HSE06-D3(BJ), optB88-vdW, rev-vdW-DF2 and ωB97M-V are such single points on r²SCAN+rVV10's structures, and not those methods' own minima or saddles. The values on a finer k-mesh are single points on the same structures.", "search_for_poses": "Poses of the whole molecule were proposed by the learned potential PET-MAD-S 1.6.0 and another learned potential, from 240 starts and by brief heating. DFT relaxed 7 of the lowest. The bound state is the lowest that stayed whole, of those and of the reactions' own starts, and a lower one may exist.", "search_for_reactions": "The sorts of reaction were chosen by rule, from the molecule's groups and the face's sites. Each was searched with the potential PET-MAD (PET-MAD-S 1.6, learned from r²SCAN without spin), with D3(BJ) added, from many docked starts at a few sites of each kind and from the lowest poses, by climbing from half-made bonds and by driving them. A second search with a learned potential proposed further paths. DFT followed the likeliest paths of the likeliest sorts, going by their tops and by how firmly their products are held. A product is its own path's, and a lower one may lie at another site. A saddle has a negative curvature in DFT, and was followed down on both sides. No barrier was searched for between the gas, the bound state and a path's own start. A lower path, or another reaction altogether, may exist.", "warnings": "The optimiser's points go through the program's interface for dynamics, which can warn of a trajectory's energy whenever the search jumps to an unrelated structure. A real change of electronic state at a given structure shows against its single point, and is then listed as a doubt.", "states": "All of these are r²SCAN+rVV10's, unless a key names another method. An atom's number is its place in the cell, and a bonded neighbour is any atom within about 1.3 times the sum of the covalent radii, which at a saddle can be a mere contact. Energies count from the surface before the step, with any arriving gas far away. An imaginary wavenumber is from DFT's curvature along a direction that the optimiser's model gave, so its size is a lower limit. A slab's gap and edges are those of the whole thin slab at its k-points, surface states and underside included, so they aren't the material's own. Where a molecule has no bound empty level, its LUMO is a state of its box. The dipole is the whole cell's, and is positive where its positive end is on top. Lists of vibrations hold the other atoms still, and so can give a smaller imaginary one. Positions are those of the molecule and the atoms that hold it, with the vacuum along +z."}, "known_errors": ["This method's transition states missed our check against measurements: r²SCAN+rVV10 put 18 of 19, mostly of small molecules on silicon and metals, lower against the gas than experiments do, and was off by 0.38 eV on average (76% of their mean size, or 3.7 decades in a rate at 250 °C), and rev-vdW-DF2 by 0.30 eV (59%). A second check judged r²SCAN+rVV10's mean errors by pass marks that we fixed beforehand. Its measurements are mostly of small molecules, and its desorptions mostly of weakly bound ones, near 200 K. The 55 free-energy barriers to desorption from metals were 22% off, mostly too high, which passes, but is no better than guessing one value for all (rev-vdW-DF2 was 30% off, mostly too low, and misses). Without Au and Ag r²SCAN+rVV10's error is 32%, which would miss. The 31 on bare oxides and graphite were 18% off, which passes (rev-vdW-DF2 was 29% off, and misses). The 20 prefactors of desorption were 1.5 decades off, mostly too high, which only just passes, but is no better than guessing one value for all. The 16 free-energy barriers to a first reaction on metals were 26% off, mostly too low, which misses (rev-vdW-DF2 was 26% off, mostly too low, and misses). The 14 free-energy barriers to a layer's decomposition on metals were 51% off, mostly too high, which misses, and is no better than guessing one value for all (rev-vdW-DF2 was 50% off, and misses). The worst was four times too high, in a perfect layer that left its fragments no free site, and 3 more layers gave no value. The 10 chances that a precursor reacts at a collision were 4.2 decades off, too high in 8, which misses, and is no better than guessing one value for all (rev-vdW-DF2 was 4.0 decades off, too high in 8, and misses). About half of those references are our estimates from the dose that saturates a face, whereas the calculation is for its best site. The 12 chances that H₂ or CH₄ reacts at a collision with a metal were 1.6 decades off, too high in 12, which passes (rev-vdW-DF2 was 1.0 decades off, too high in 10, and passes). The 43 full layers' densities were 27% off, which misses. On metals the outcome was right for 42 of 43 molecules that react on heating, and 18 of 27 that leave whole, which misses. Another 5 of its slowest cases hadn't ended. No rate was checked for a precursor of Mo, Ru or Hf, on a native oxide, or for any precursor on a layer.", "In r²SCAN+rVV10, 39 bound states moved by 0.02 eV on average (1% of the binding), and by 0.2 eV at most. The tops of 34 fastest reactions moved by 0.11 eV (11% of the barrier): four were lower by 0.1 to 0.5 eV, and three were higher, the worst by 0.8 and 1.2 eV. Once a slower reaction's top fell by 0.5 eV, which made it the fastest. Both searches share their potentials and their rules for sites, so they can miss the same path.", "Outside the rates, energies are electronic ones, extrapolated to no smearing, with no zero-point, thermal or entropy terms and no spin–orbit coupling. They hold for this slab and coverage, and the slab's size wasn't varied for this case.", "The face is one ideal slab, without steps, defects or impurities other than any that its description names, and it carries one such molecule in each cell.", "These are calculated steps on ideal slabs, and no forecast of whether or where a film grows, even where the methods agree. A rule that we built on such steps called 22 of 50 published cases of selective deposition rightly (44%), where always saying “no selectivity” gets 25.", "The Si₃N₄ slab isn't in its lowest form. The values here count from the slab as it was prepared, unless they say otherwise."], "doubts": ["This is one patch of 1.2 nm² of one glass, whose sites differ from each other and from other patches'. Its top has tetrahedra that share an edge, which may be unusually reactive."], "binding": {"value": {"quantity": "adsorption energy, which is negative where it binds. With its sign turned it's the barrier to desorption, if none lies in the way of adsorption", "eV": {"r²SCAN+rVV10": -1.56, "HSE06-D3(BJ)": -1.73, "optB88-vdW": -1.74, "rev-vdW-DF2": -1.41, "ωB97M-V": -1.69, "r²SCAN+rVV10 on a finer k-mesh": -1.56}, "agreement": "The slab's 5 methods with dispersion agree on the sign, and span 0.33 eV, or 21% of r²SCAN+rVV10's value."}, "relaxed_poses_above_the_lowest_in_r²SCAN+rVV10_eV": "0.00, 0.04, 0.05, 0.05, 0.05, 0.14, 0.29. These are the relaxations' own energies, before any search for a lower magnetic state.", "held_by": "1 bond between its La and the face's N", "shortest_distances_Å": {"its La to the face's N": 2.73}, "its_most_stretched_bond": "La–C, by 3%", "states": {"the surface alone": {"bonded_neighbours_Å": {"N100": "H102 1.01, H101 1.01, Si64 1.74", "H101": "N100 1.01"}, "bader_charges_e": {"N100": -1.54, "H101": 0.38}, "gap_eV": {"r²SCAN+rVV10": 3.77, "HSE06-D3(BJ)": 4.4}, "band_edges_from_the_vacuum_eV": {"r²SCAN+rVV10": {"highest_filled": -4.53, "lowest_empty": -0.76}, "HSE06-D3(BJ)": {"highest_filled": -5.15, "lowest_empty": -0.75}}, "dipole_e_Å": 0.48}, "the free molecule": {"bonded_neighbours_Å": {"La106": "15 C at 2.82 to 2.85"}, "bader_charges_e": {"La106": 1.85}, "homo_lumo_gap_eV": {"r²SCAN+rVV10": 3.19, "HSE06-D3(BJ)": 3.77}}, "the bound molecule": {"bonded_neighbours_Å": {"N100": "H102 1.02, H101 1.02, Si64 1.76, La106 2.73", "H101": "N100 1.02", "La106": "N100 2.73, 15 C at 2.82 to 2.91"}, "bader_charges_e": {"N100": -1.58, "H101": 0.41, "La106": 1.87, "sum over the atoms from the gas": -0.05}, "gap_eV": {"r²SCAN+rVV10": 3.65, "HSE06-D3(BJ)": 4.26}, "dipole_e_Å": -0.11}}, "vibrations": {"method": "r²SCAN+rVV10, harmonic, with imaginary wavenumbers written as negative", "moving_atoms": "C15H17LaN", "zero_point_energy_less_the_reactants_eV": 0.05, "wavenumbers_per_cm": [3468, 3372, 3225, 3221, 3218, 3216, 3209, 3205, 3205, 3197, 3192, 3191, 3190, 3186, 3181, 3164, 3156, 1580, 1472, 1469, 1466, 1465, 1464, 1463, 1391, 1390, 1390, 1388, 1387, 1386, 1289, 1284, 1281, 1149, 1148, 1147, 1092, 1086, 1079, 1078, 1074, 1073, 1048, 1037, 1031, 1030, 1029, 1027, 1005, 900, 893, 889, 884, 879, 876, 873, 857, 856, 855, 854, 853, 853, 787, 784, 775, 772, 771, 766, 764, 759, 748, 644, 633, 629, 627, 625, 624, 623, 469, 317, 256, 252, 246, 238, 229, 227, 219, 215, 204, 198, 120, 110, 95, 90, 76, 66, 63, 56, 33, 26, 15, 13]}, "positions_Å": "Si64 7.92 7.48 12.55; N100 6.99 7.40 14.04; H101 6.19 8.03 14.05; H102 6.59 6.47 14.12; La106 7.30 7.66 16.74; C107 8.90 9.97 17.29; C108 7.75 10.17 18.08; C109 6.66 10.42 17.21; C110 7.14 10.34 15.89; C111 8.53 10.06 15.94; H112 9.90 9.77 17.66; H113 7.71 10.18 19.16; H114 5.65 10.62 17.51; H115 6.52 10.46 15.01; H116 9.20 9.89 15.10; C117 5.21 6.51 18.26; C118 4.74 7.80 17.93; C119 4.45 7.82 16.55; C120 4.71 6.53 16.03; C121 5.19 5.72 17.08; H122 5.50 6.17 19.24; H123 4.63 8.62 18.62; H124 4.07 8.67 15.99; H125 4.51 6.21 15.02; H126 5.46 4.68 17.01; C127 9.53 6.01 16.00; C128 10.06 6.88 16.97; C129 9.47 6.56 18.22; C130 8.58 5.47 18.01; C131 8.61 5.14 16.64; H132 9.79 6.00 14.95; H133 10.79 7.65 16.81; H134 9.68 7.03 19.16; H135 7.99 4.98 18.77; H136 8.06 4.34 16.17"}, "reactions": [{"sort": "exchange of its C₅H₅ with the face's N–H", "equation": "N–H* + LaCp₃ → N–La(C₅H₅)₂* + CpH", "reacting_bonds": {"where_the_path's_search_began": "at an NH₂ bonded to one Si, with that group's own hydrogen", "bonds_to_form": ["H104–C108", "La106–N103"], "bonds_to_break": ["N103–H104"], "bonds_free_to_break_or_stay": ["La106–C107", "La106–C108", "La106–C109", "La106–C110", "La106–C111"]}, "outcome": "Two saddles were found on the path.", "doubts": ["Some of these results are doubtful; see the notes after them."], "values": [{"quantity": "barrier, from the bound molecule to the highest saddle", "eV": {"r²SCAN+rVV10": 1.04, "HSE06-D3(BJ)": 1.01, "optB88-vdW": 0.97, "rev-vdW-DF2": 0.97, "ωB97M-V": 1.21, "r²SCAN+rVV10 on a finer k-mesh": 1.05}, "agreement": "The slab's 5 methods with dispersion span 0.24 eV, or 23% of r²SCAN+rVV10's value."}, {"quantity": "energy of the highest saddle, from the reactants apart", "eV": {"r²SCAN+rVV10": -0.51, "HSE06-D3(BJ)": -0.72, "optB88-vdW": -0.77, "rev-vdW-DF2": -0.45, "ωB97M-V": -0.48, "r²SCAN+rVV10 on a finer k-mesh": -0.51}, "agreement": "The slab's 5 methods with dispersion agree on the sign, and span 0.32 eV, or 63% of r²SCAN+rVV10's value."}, {"quantity": "reaction energy with all the products on the surface, from the reactants apart", "eV": {"r²SCAN+rVV10": -0.79, "HSE06-D3(BJ)": -1.05, "optB88-vdW": -1.11, "rev-vdW-DF2": -0.73, "ωB97M-V": -0.98, "r²SCAN+rVV10 on a finer k-mesh": -0.79}, "agreement": "The slab's 5 methods with dispersion agree on the sign, and span 0.38 eV, or 48% of r²SCAN+rVV10's value."}, {"quantity": "reaction energy with the by-product in the gas, from the reactants apart", "eV": {"r²SCAN+rVV10": -0.22, "HSE06-D3(BJ)": -0.5, "optB88-vdW": -0.46, "rev-vdW-DF2": -0.24, "ωB97M-V": -0.34, "r²SCAN+rVV10 on a finer k-mesh": -0.22}, "agreement": "The slab's 5 methods with dispersion agree on the sign, and span 0.28 eV, or 127% of r²SCAN+rVV10's value."}, {"quantity": "desorption energy of the by-product, which includes the surface's relaxation afterwards, with no barrier searched for", "eV": {"r²SCAN+rVV10": 0.58, "HSE06-D3(BJ)": 0.55, "optB88-vdW": 0.65, "rev-vdW-DF2": 0.49, "ωB97M-V": 0.64, "r²SCAN+rVV10 on a finer k-mesh": 0.58}, "agreement": "The slab's 5 methods with dispersion agree on the sign, and span 0.16 eV, or 28% of r²SCAN+rVV10's value."}], "states": [{"state": "the path's start", "is": "a minimum", "energy_eV": -1.51, "lengths_Å": {"H104–C108": 2.77, "La106–N103": 2.81, "N103–H104": 1.01, "La106–C107": 2.88, "La106–C108": 2.88, "La106–C109": 2.87, "La106–C110": 2.87, "La106–C111": 2.86}, "bonded_neighbours_Å": {"N103": "H105 1.01, H104 1.01, Si71 1.73, La106 2.81", "H104": "N103 1.01", "La106": "N103 2.81, 15 C at 2.83 to 2.98", "C107": "H112 1.08, C108 1.41, C111 1.41, La106 2.88", "C108": "H113 1.08, C107 1.41, C109 1.42, La106 2.88", "C109": "H114 1.08, C110 1.41, C108 1.42, La106 2.87", "C110": "H115 1.08, C109 1.41, C111 1.41, La106 2.87", "C111": "H116 1.08, C110 1.41, C107 1.41, La106 2.86"}, "bader_charges_e": {"N103": -1.57, "H104": 0.41, "La106": 1.9, "C107": -0.14, "C108": -0.16, "C109": -0.16, "C110": -0.12, "C111": -0.13, "sum over the atoms from the gas": -0.06}, "gap_eV": {"r²SCAN+rVV10": 3.3, "HSE06-D3(BJ)": 3.9}, "dipole_e_Å": -0.34}, {"state": "saddle 1", "is": "a saddle", "energy_eV": -1.2, "lengths_Å": {"H104–C108": 2.27, "La106–N103": 2.72, "N103–H104": 1.03, "La106–C107": 3.71, "La106–C108": 3.54, "La106–C109": 2.98, "La106–C110": 2.79, "La106–C111": 3.27}, "angles_deg": {"N103–H104–C108": 142, "La106–C108–H104": 55, "H104–N103–La106": 90, "C107–La106–N103": 54, "C108–La106–N103": 59, "C109–La106–N103": 81, "C110–La106–N103": 92, "C111–La106–N103": 73}, "imaginary_wavenumber_per_cm": 52, "bonded_neighbours_Å": {"N103": "H105 1.01, H104 1.03, Si71 1.72, La106 2.72", "H104": "N103 1.03", "La106": "N103 2.72, N72 3.07, 12 C at 2.79 to 2.98", "C107": "H112 1.08, C111 1.40, C108 1.41", "C108": "H113 1.08, C109 1.41, C107 1.41", "C109": "H114 1.08, C108 1.41, C110 1.42, La106 2.98", "C110": "H115 1.08, C111 1.41, C109 1.42, La106 2.79", "C111": "H116 1.08, C107 1.40, C110 1.41"}, "bader_charges_e": {"N103": -1.64, "H104": 0.44, "La106": 1.93, "C107": -0.12, "C108": -0.11, "C109": -0.16, "C110": -0.2, "C111": -0.1}, "gap_eV": {"r²SCAN+rVV10": 3.1, "HSE06-D3(BJ)": 3.75}, "dipole_e_Å": -0.52, "other_bonds_since_the_reactants": "N72–La106 formed"}, {"state": "intermediate 1", "is": "a minimum", "energy_eV": -1.27, "lengths_Å": {"H104–C108": 2.21, "La106–N103": 2.68, "N103–H104": 1.03, "La106–C107": 4.26, "La106–C108": 4.07, "La106–C109": 3.2, "La106–C110": 2.79, "La106–C111": 3.56}, "other_bonds_since_the_reactants": "N70–La106 and N72–La106 formed"}, {"state": "saddle 2", "is": "a saddle", "energy_eV": -0.51, "lengths_Å": {"H104–C108": 1.29, "La106–N103": 2.52, "N103–H104": 1.49, "La106–C107": 4.3, "La106–C108": 3.88, "La106–C109": 3.2, "La106–C110": 3.11, "La106–C111": 3.85}, "angles_deg": {"N103–H104–C108": 167, "La106–C108–H104": 45, "H104–N103–La106": 99, "C107–La106–N103": 47, "C108–La106–N103": 45, "C109–La106–N103": 66, "C110–La106–N103": 77, "C111–La106–N103": 63}, "imaginary_wavenumber_per_cm": 819, "bonded_neighbours_Å": {"N103": "H105 1.01, Si71 1.68, La106 2.52", "H104": "C108 1.29", "La106": "N103 2.52, N72 2.77, N70 3.08, 12 C at 2.81 to 3.20", "C107": "H112 1.08, C111 1.37, C108 1.45", "C108": "H113 1.09, H104 1.29, C109 1.45, C107 1.45", "C109": "H114 1.08, C110 1.38, C108 1.45, La106 3.20", "C110": "H115 1.08, C109 1.38, C111 1.44, La106 3.11", "C111": "H116 1.08, C107 1.37, C110 1.44"}, "bader_charges_e": {"N103": -1.73, "H104": 0.33, "La106": 1.95, "C107": -0.05, "C108": -0.17, "C109": -0.11, "C110": -0.12, "C111": -0.05}, "gap_eV": {"r²SCAN+rVV10": 3.68, "HSE06-D3(BJ)": 4.43}, "dipole_e_Å": -0.3, "other_bonds_since_the_reactants": "N70–La106 and N72–La106 formed"}, {"state": "the path's end", "is": "a minimum", "energy_eV": -0.79, "lengths_Å": {"H104–C108": 1.1, "La106–N103": 2.38, "N103–H104": 2.58, "La106–C107": 4.45, "La106–C108": 4.18, "La106–C109": 3.37, "La106–C110": 3.24, "La106–C111": 3.97}, "bonded_neighbours_Å": {"N103": "H105 1.01, Si71 1.66, La106 2.38", "H104": "C108 1.10", "La106": "N103 2.38, N72 2.75, N70 3.01, 10 C at 2.82 to 2.94", "C107": "H112 1.08, C111 1.35, C108 1.49", "C108": "H113 1.10, H104 1.10, C107 1.49, C109 1.49", "C109": "H114 1.08, C110 1.35, C108 1.49", "C110": "H115 1.08, C109 1.35, C111 1.46", "C111": "H116 1.08, C107 1.35, C110 1.46"}, "bader_charges_e": {"N103": -1.8, "H104": 0.07, "La106": 1.95, "C107": -0.04, "C108": 0.0, "C109": -0.07, "C110": -0.09, "C111": -0.03}, "gap_eV": {"r²SCAN+rVV10": 3.14, "HSE06-D3(BJ)": 3.97}, "dipole_e_Å": -0.05, "other_bonds_since_the_reactants": "N70–La106 and N72–La106 formed"}, {"state": "the surface after the step", "is": "a minimum", "lengths_Å": {"La106–N103": 2.38}, "bonded_neighbours_Å": {"N103": "H105 1.01, Si71 1.67, La106 2.38", "La106": "N103 2.38, N72 2.68, N70 2.99, 10 C at 2.82 to 2.90"}, "bader_charges_e": {"N103": -1.82, "La106": 1.95}, "gap_eV": {"r²SCAN+rVV10": 3.78, "HSE06-D3(BJ)": 4.41}, "band_edges_from_the_vacuum_eV": {"r²SCAN+rVV10": {"highest_filled": -5.28, "lowest_empty": -1.5}, "HSE06-D3(BJ)": {"highest_filled": -5.69, "lowest_empty": -1.28}}, "dipole_e_Å": -0.14, "other_bonds_since_the_reactants": "N70–La106 and N72–La106 formed"}, {"state": "the leaving gas", "is": "a molecule of C₅H₆", "lengths_Å": {"H104–C108": 1.1}, "bonded_neighbours_Å": {"H104": "C108 1.10", "C107": "H112 1.08, C111 1.35, C108 1.50", "C108": "H113 1.10, H104 1.10, C107 1.50, C109 1.50", "C109": "H114 1.08, C110 1.35, C108 1.50", "C110": "H115 1.08, C109 1.35, C111 1.46", "C111": "H116 1.08, C107 1.35, C110 1.46"}, "bader_charges_e": {"H104": 0.03, "C107": -0.05, "C108": 0.02, "C109": -0.05, "C110": -0.04, "C111": -0.04}, "homo_lumo_gap_eV": {"r²SCAN+rVV10": 4.15, "HSE06-D3(BJ)": 5.0}}], "vibrations_at_its_top": {"method": "r²SCAN+rVV10, harmonic, with imaginary wavenumbers written as negative", "moving_atoms": "C15H18LaN3Si2", "zero_point_energy_less_the_reactants_eV": -0.12, "wavenumbers_per_cm": [3588, 3499, 3225, 3222, 3211, 3210, 3206, 3203, 3197, 3193, 3189, 3189, 3185, 3178, 3174, 3166, 3115, 1534, 1481, 1470, 1468, 1465, 1464, 1419, 1412, 1393, 1391, 1388, 1387, 1345, 1287, 1283, 1281, 1220, 1151, 1150, 1133, 1093, 1082, 1081, 1079, 1077, 1076, 1038, 1034, 1031, 1028, 1021, 1020, 1008, 973, 911, 906, 903, 896, 891, 882, 878, 864, 858, 857, 855, 853, 853, 837, 832, 820, 787, 783, 776, 768, 765, 763, 746, 740, 730, 714, 671, 656, 631, 628, 626, 622, 615, 586, 577, 554, 500, 464, 443, 432, 403, 353, 341, 320, 242, 240, 232, 220, 214, 203, 166, 158, 117, 117, 104, 102, 89, 82, 70, 66, 64, 50, 39, 33, 26, -827]}, "positions_Å": {"saddle 2": "Si71 1.24 1.39 13.28; N103 0.88 1.51 14.92; H104 1.96 2.27 15.60; H105 0.06 2.05 15.17; La106 1.15 -0.69 16.10; C107 1.76 3.40 17.30; C108 2.78 2.82 16.44; C109 3.18 1.58 17.09; C110 2.31 1.35 18.14; C111 1.43 2.48 18.26; H112 1.26 4.34 17.11; H113 3.48 3.42 15.87; H114 3.98 0.93 16.77; H115 2.31 0.50 18.80; H116 0.64 2.58 19.00; C117 2.04 -3.40 16.60; C118 2.91 -2.94 15.58; C119 3.76 -1.96 16.14; C120 3.42 -1.82 17.50; C121 2.36 -2.71 17.78; H122 1.29 -4.17 16.50; H123 2.94 -3.30 14.56; H124 4.54 -1.42 15.62; H125 3.91 -1.17 18.21; H126 1.89 -2.85 18.75; C127 -0.79 -0.42 18.18; C128 -1.26 0.39 17.13; C129 -1.65 -0.45 16.07; C130 -1.42 -1.79 16.47; C131 -0.90 -1.77 17.78; H132 -0.43 -0.08 19.14; H133 -1.29 1.47 17.14; H134 -1.97 -0.13 15.09; H135 -1.59 -2.68 15.87; H136 -0.63 -2.64 18.37", "the surface after the step": "Si71 1.26 1.41 13.31; N103 0.90 1.52 14.94; H105 0.29 2.26 15.25; La106 1.03 -0.62 15.97; C117 2.33 -3.09 16.76; C118 3.13 -2.59 15.71; C119 3.78 -1.42 16.17; C120 3.37 -1.19 17.50; C121 2.48 -2.23 17.87; H122 1.73 -3.99 16.73; H123 3.24 -3.03 14.73; H124 4.46 -0.80 15.61; H125 3.71 -0.39 18.14; H126 2.01 -2.35 18.83; C127 -0.73 -0.35 18.21; C128 -1.26 0.52 17.23; C129 -1.76 -0.26 16.17; C130 -1.56 -1.62 16.50; C131 -0.92 -1.68 17.76; H132 -0.28 -0.05 19.15; H133 -1.27 1.60 17.28; H134 -2.18 0.11 15.25; H135 -1.81 -2.48 15.89; H136 -0.64 -2.57 18.29"}, "notes_on_the_results": {"doubts": ["In saddle 2 the molecule comes within 2.5 Å of its periodic image, so the values are those of a crowded layer."]}}], "rates": {"about": "Rates are by transition-state theory, from each named method's energies on r²SCAN+rVV10's structures, with a value for each temperature. The spread is the range of the methods' logarithms. rev-vdW-DF2 and optB88-vdW are close kin, so their agreement shows little. Gases are ideal, with their translation, rigid rotation, symmetry number and spin. Calculated vibrations are r²SCAN+rVV10's harmonic ones, of the whole molecule and of the surface's light atoms that it engages. A small imaginary one counts as real, and any under 50 cm⁻¹ is raised to that. Every site is taken to cover 0.2 nm², to match the calculated one, to ignore its neighbours and to trap each molecule that strikes it while it's empty. Desorption follows from that by detailed balance. “At once” marks a constant over kT/h, about 10¹³ s⁻¹, where this theory fails and no spread is given. A reaction's rate is how fast an unreacted site is converted for good, if that were its only reaction. A product can fall back until its by-product leaves, or until a further step uses it up, which is assumed to take a second. Only the time that a site spends unreacted is counted, so a rate can exceed that step's. The rate includes the wait for a molecule, so it can't exceed the collisions, and methods that all reach that limit may still differ on the barrier. Tunnelling, other conformers and a weakly bound molecule's free gliding are left out, so the spread isn't the whole error. These are single steps on an ideal face, and not rates of growth.", "celsius": [150, 250, 350, 450], "gas_pressure_Pa": 10, "log10_collisions_with_a_site_per_second": [4.1, 4.1, 4.1, 4.0], "the_whole_molecule": {"vibrations": "calculated", "entropy_of_adsorption_J_per_mol_K_at_250_C_and_1_bar": -209, "desorption": {"log10_prefactor_per_second_at_250_C": 18.8, "arrhenius_activation_energy_eV_at_250_C": {"r²SCAN+rVV10": 1.44, "rev-vdW-DF2": 1.3, "optB88-vdW": 1.62, "HSE06-D3(BJ)": 1.62, "ωB97M-V": 1.57}, "log10_rate_constant_per_second": {"r²SCAN+rVV10": [1.7, 4.9, 7.2, 8.7], "rev-vdW-DF2": [3.3, 6.3, 8.3, 9.7], "optB88-vdW": [-0.6, 3.2, 5.7, 7.4], "HSE06-D3(BJ)": [-0.5, 3.2, 5.7, 7.5], "ωB97M-V": [0.1, 3.7, 6.1, 7.8], "spread": [3.9, 3.1, 2.6, 2.3]}}, "log10_share_of_sites_taken_if_it_did_not_react": {"r²SCAN+rVV10": [0.0, -0.9, -3.1, -4.7], "rev-vdW-DF2": [-0.1, -2.2, -4.2, -5.7], "optB88-vdW": [0.0, 0.0, -1.6, -3.4], "HSE06-D3(BJ)": [0.0, -0.1, -1.7, -3.5], "ωB97M-V": [0.0, -0.1, -2.0, -3.8], "spread": [0.1, 2.2, 2.6, 2.3]}}, "reactions": [{"equation": "N–H* + LaCp₃ → N–La(C₅H₅)₂* + CpH", "vibrations": "calculated", "over_its_transition_state_from_the_bound_molecule": {"log10_prefactor_per_second_at_250_C": 13.3, "arrhenius_activation_energy_eV_at_250_C": {"r²SCAN+rVV10": 0.89, "rev-vdW-DF2": 0.82, "optB88-vdW": 0.82, "HSE06-D3(BJ)": 0.86, "ωB97M-V": 1.06}, "log10_rate_constant_per_second": {"r²SCAN+rVV10": [2.7, 4.7, 6.1, 7.1], "rev-vdW-DF2": [3.6, 5.5, 6.7, 7.7], "optB88-vdW": [3.5, 5.4, 6.7, 7.6], "HSE06-D3(BJ)": [3.1, 5.0, 6.4, 7.3], "ωB97M-V": [0.7, 3.1, 4.8, 6.0], "spread": [2.9, 2.4, 1.9, 1.7]}}, "log10_reverse_rate_constant_per_second": {"r²SCAN+rVV10": [9.9, 10.3, 10.6, 10.8], "rev-vdW-DF2": [9.9, 10.3, 10.6, 10.8], "optB88-vdW": [9.2, 9.7, 10.1, 10.4], "HSE06-D3(BJ)": [9.3, 9.8, 10.2, 10.4], "ωB97M-V": [7.2, 8.1, 8.8, 9.2], "spread": [2.7, 2.2, 1.8, 1.6]}, "desorption_of_its_by_product": {"log10_prefactor_per_second_at_250_C": 16.5, "arrhenius_activation_energy_eV_at_250_C": {"r²SCAN+rVV10": 0.46, "rev-vdW-DF2": 0.37, "optB88-vdW": 0.54, "HSE06-D3(BJ)": 0.43, "ωB97M-V": 0.53}, "log10_rate_constant_per_second": {"r²SCAN+rVV10": [11.0, 12.1, 12.8, "at once"], "rev-vdW-DF2": [12.0, 12.9, "at once", "at once"], "optB88-vdW": [10.1, 11.4, 12.2, 12.7], "HSE06-D3(BJ)": [11.3, 12.3, 13.0, "at once"], "ωB97M-V": [10.2, 11.5, 12.3, 12.8], "spread": [1.9, 1.5, null, null]}}, "log10_chance_that_a_colliding_molecule_reacts_before_it_leaves": {"r²SCAN+rVV10": [0.0, -0.4, -1.1, -1.6], "rev-vdW-DF2": [-0.2, -0.9, -1.6, -2.1], "optB88-vdW": [0.0, 0.0, 0.0, -0.2], "HSE06-D3(BJ)": [0.0, 0.0, -0.1, -0.4], "ωB97M-V": [-0.1, -0.7, -1.3, -1.8], "spread": [0.2, 0.9, 1.6, 1.9]}, "log10_rate_per_site_per_second": {"r²SCAN+rVV10": [2.6, 3.6, 3.0, 2.4], "rev-vdW-DF2": [3.5, 3.2, 2.5, 2.0], "optB88-vdW": [3.4, 4.1, 4.0, 3.8], "HSE06-D3(BJ)": [3.0, 4.0, 4.0, 3.6], "ωB97M-V": [0.7, 3.0, 2.7, 2.2], "spread": [2.8, 1.1, 1.5, 1.8]}}]}, "run_times": ["placing of the adsorbate's starts, by geometry alone: 6 s on 4 vCPUs (AMD EPYC).", "relaxations with a learned potential, and not DFT, 2 runs (136 atoms): 3 to 52 s each on one shared H100.", "anneals by molecular dynamics, and relaxations with a learned potential, and not DFT, 2 runs (125 to 136 atoms): 41 to 55 s each on one shared H100.", "search for poses with the learned potential PET-MAD-S 1.6.0 and D3 (136 atoms): 2,663 s on 16 vCPUs (AMD EPYC).", "r²SCAN+rVV10 relaxation, with the learned potential PET-MAD choosing the steps, 12 runs (105 to 136 atoms): 33 to 276 s each on 16 vCPUs (AMD EPYC, Intel Xeon).", "r²SCAN+rVV10 single point, with a search for lower electronic states, 13 runs (105 to 136 atoms): 36 to 170 s each on 16 vCPUs (AMD EPYC, Intel Xeon).", "r²SCAN+rVV10 relaxation of a molecule in the DFT code, with the learned potential PET-MAD choosing the steps (31 atoms): 104 s on 16 vCPUs (Intel Xeon).", "r²SCAN+rVV10 single point of a molecule in the DFT code, with a search for lower electronic states, 2 runs (31 atoms): 52 to 100 s each on 16 vCPUs (AMD EPYC, Intel Xeon).", "search for the step's paths with the learned potential PET-MAD and D3(BJ) (136 atoms): 8,073 s on 16 vCPUs (AMD EPYC).", "first guesses at the step's saddles with the learned potential PET-MAD and D3(BJ) (136 atoms): 733 s on 16 vCPUs (AMD EPYC).", "searches for saddles and their ends with a learned potential, and not DFT, 3 runs (136 atoms): 28 to 156 s each on one shared H100.", "turning groups about their bonds, with no energies: 3 s on 4 vCPUs (Intel Xeon).", "checks of the proposed structures with the learned potential PET-MAD and D3(BJ) (136 atoms): 479 s on 8 vCPUs (Intel Xeon).", "r²SCAN+rVV10 search for saddles and their ends in the DFT code, with the learned potential PET-MAD choosing the steps (136 atoms): 514 s on 32 vCPUs (AMD EPYC).", "r²SCAN+rVV10 search for saddles and their ends in the DFT code, with the learned potential PET-MAD choosing the steps, 2 runs (136 atoms): 635 to 2,272 s each on 16 vCPUs (AMD EPYC, Intel Xeon).", "r²SCAN+rVV10 relaxation of a molecule in the DFT code, with the learned potential PET-MAD choosing the steps (11 atoms): 47 s on 8 vCPUs (AMD EPYC).", "r²SCAN+rVV10 single point of a molecule in the DFT code, with a search for lower electronic states, 2 runs (11 atoms): 41 to 63 s each on 8 vCPUs (Intel Xeon).", "rev-vdW-DF2 single point of a molecule in the DFT code, with a search for lower electronic states (31 atoms): 33 s on 16 vCPUs (AMD EPYC).", "optB88-vdW single point of a molecule in the DFT code, with a search for lower electronic states (31 atoms): 22 s on 16 vCPUs (AMD EPYC).", "HSE06-D3(BJ) single point of a molecule in the DFT code, with a search for lower electronic states (31 atoms): 168 s on 16 vCPUs (Intel Xeon).", "ωB97M-V single point of a molecule in the DFT code, with a search for lower electronic states (31 atoms): 243 s on 16 vCPUs (AMD EPYC).", "rev-vdW-DF2 single point of a molecule in the DFT code, with a search for lower electronic states (11 atoms): 27 s on 8 vCPUs (Intel Xeon).", "optB88-vdW single point of a molecule in the DFT code, with a search for lower electronic states (11 atoms): 26 s on 8 vCPUs (Intel Xeon).", "HSE06-D3(BJ) single point of a molecule in the DFT code, with a search for lower electronic states (11 atoms): 31 s on 8 vCPUs (Intel Xeon).", "ωB97M-V single point of a molecule in the DFT code, with a search for lower electronic states (11 atoms): 92 s on 8 vCPUs (Intel Xeon).", "rev-vdW-DF2 single point, with a search for lower electronic states, 2 runs (105 to 136 atoms): 24 to 102 s each on 16 vCPUs (AMD EPYC, Intel Xeon).", "optB88-vdW single point, with a search for lower electronic states, 2 runs (105 to 136 atoms): 27 to 185 s each on 16 vCPUs (AMD EPYC, Intel Xeon).", "HSE06-D3(BJ) single point, with a search for lower electronic states (105 atoms): 12 s on one H200.", "ωB97M-V single point, with a search for lower electronic states (105 atoms): 26 s on one H200.", "rev-vdW-DF2 single points on 5 structures in the DFT code, with a search for lower electronic states (136 atoms): 166 s on 16 vCPUs (AMD EPYC).", "optB88-vdW single points on 5 structures in the DFT code, with a search for lower electronic states (136 atoms): 372 s on 16 vCPUs (AMD EPYC).", "HSE06-D3(BJ) single points on 5 structures in the DFT code, with a search for lower electronic states (136 atoms): 661 s on 16 vCPUs (AMD EPYC).", "ωB97M-V single points on 5 structures in the DFT code, with a search for lower electronic states (136 atoms): 5,445 s on 16 vCPUs (Intel Xeon).", "r²SCAN+rVV10 single points on 5 structures in the DFT code, with a search for lower electronic states (136 atoms): 707 s on 16 vCPUs (AMD EPYC).", "r²SCAN+rVV10 force constants by finite differences in the DFT code, 14 runs (31 to 136 atoms): 139 to 3,597 s each on 16 vCPUs (AMD EPYC, Intel Xeon).", "HSE06-D3(BJ) single point, with a search for lower electronic states (136 atoms): 272 s on 16 vCPUs (Intel Xeon).", "ωB97M-V single point, with a search for lower electronic states (136 atoms): 569 s on 16 vCPUs (AMD EPYC).", "r²SCAN+rVV10 force constants by finite differences in the DFT code (11 atoms): 244 s on 8 vCPUs (AMD EPYC)."]}